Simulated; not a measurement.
{"formula": "Sc2CoNi3Si4", "space_group": "P-4m2", "property": "Bader charges", "method": {"name": "r²SCAN, with Bader's analysis of the density", "program": "our DFT code", "known_error": "In our tests on over 100 crystals, our DFT code's and VASP's mean charges of an element differed by 0.01 e in the median, and by about 0.3 e at most, in perchlorates, where our DFT code's match a calculation with all the electrons."}, "notes": ["Sites are numbered by element in the order of the structure's list, and are given only where an element's atoms differ by 0.05 e or more.", "A Bader charge is not an oxidation state: in a salt it's usually smaller, and in an alloy it also counts how the atoms share the space.", "Our own script averages the atoms' charges, and gives any maximum of the density on a bond between two like atoms of a non-metal or metalloid to those atoms.", "Electrons between the atoms, as in an electride, count as an atom's unless the density has a maximum there.", "The remaining notes are on the crystal's structure and ground state.", "r²SCAN puts the magnetic metals Cr, Fe and Co too low in energy beside many of their compounds, so one that has been made can seem unstable, most of all where that element is among its competing phases.", "r²SCAN can give a metal moments that are too large, or that the real one lacks, and can choose the wrong order."], "structure": {"cell": {"a": 3.781, "c": 9.487}, "sites": [["Sc", "2g", 0, 0.5, 0.2493], ["Co", "1a", 0, 0, 0], ["Ni", "1b", 0.5, 0.5, 0], ["Ni", "2g", 0, 0.5, 0.6322], ["Si", "1c", 0.5, 0.5, 0.5], ["Si", "1d", 0, 0, 0.5], ["Si", "2g", 0, 0.5, 0.8674]], "relaxed_in": "r²SCAN", "starting_structure": "a calculated one from the Alexandria database"}, "values": {"mean_charges_e": {"Sc": 1.64, "Co": -0.58, "Ni": -1.06, "Si": 0.12}, "charges_of_unlike_sites_e": {"Ni1": -0.67, "Ni2": -1.26, "Si1": 0.3, "Si2": 0.29, "Si3": -0.05}, "mean_basin_volumes_Å3": {"Sc": 10.7, "Co": 13.7, "Ni": 15.0, "Si": 13.9}}, "ground_state": {"method": "r²SCAN", "program": "our DFT code", "energy_above_hull_meV_per_atom": 4, "magnetic_order": "antiferromagnetic"}, "run_times": {"this_property": ["Our DFT code, r²SCAN single point with Bader charges (20 atoms, 384 k-points, spin-polarised): 81 s on 16 vCPUs (AMD EPYC)."]}}